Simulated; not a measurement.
{"formula": "Ba2Ni3O8", "space_group": "C2/m", "property": "band gap", "method": {"name": "HSE06, without phonons or spin–orbit coupling, but for the values that name the coupling", "program": "dft", "known_error": "In our tests on eight compounds of Cr, Fe, Co or Ni without moments, HSE06's gap was always wider than the measured one, by 0.5 to 2.3 eV, about as much as it lay above plain r²SCAN's."}, "notes": ["If this gap lies between the filled and the empty d levels of Ni, HSE06 may overstate it, since in pyrite it sets such levels over 1 eV farther apart than GW does (Zhang and Jiang, 2021, Front. Chem. 9, 747972).", "HSE06's band edges were sought on its k-mesh, at points where the ground state's bands lie at or near their edges, and where its own levels pointed to a narrower gap. So a place that symmetry doesn't fix is usually taken from those bands, and is only rough.", "Coordinates of k are in the reciprocal axes of the conventional cell."], "values": {"band_gap_eV": 2.23, "gap_type": "indirect", "valence_top_at": "zone-boundary point k = (1, 0, 0)", "conduction_bottom_at": "zone-boundary point k = (0.5, 0.5, −0.5)", "least_direct_gap_eV": 2.48, "least_direct_gap_at": "near k = (0.63, 0.39, 0.26)", "band_gap_with_spin_orbit_eV": 2.23}, "structure": {"cell": {"a": 12.28, "b": 5.832, "c": 5.016, "beta": 108.85}, "sites": [["Ba", "4i", 0.2802, 0, 0.8191], ["Ni", "2a", 0, 0, 0], ["Ni", "4h", 0, 0.2501, 0.5], ["O", "4i", 0.0833, 0, 0.3925], ["O", "4i", 0.4099, 0, 0.5285], ["O", "8j", 0.0841, 0.2208, 0.8802]], "relaxed_in": "r²SCAN+U (U = 2.4 eV on Ni)", "starting_structure": "a guess, made by putting other elements into a known structure and scaling its cell"}, "ground_state": {"method": "r²SCAN+U", "program": "dft", "energy_above_hull_meV_per_atom": 184, "band_gap_eV": 0.96, "magnetic_order": "none"}, "notes_on_the_results": {"notes": ["Spin–orbit coupling doesn't change the gap in r²SCAN on this structure, and so is taken not to change HSE06's."]}, "run_times": {"this_property": ["HSE06 single point with band energies (13 atoms, 100 k-points, bands at 5 k-points): 31 s on 16 vCPUs (AMD EPYC).", "r²SCAN single point, 2 runs (13 atoms): 9 s (60 k-points) and 16 s (240 k-points) on 4 vCPUs (AMD EPYC).", "r²SCAN single point with band energies (13 atoms, 144 k-points, bands at 190 k-points): 15 s on 16 vCPUs (AMD EPYC).", "r²SCAN single point with band energies (13 atoms, 144 k-points, bands at 26 k-points): 13 s on 4 vCPUs (AMD EPYC).", "r²SCAN+SOC single point with band energies (13 atoms, 84 k-points, with a search for the band edges over many further k-points): 17 s on 16 vCPUs (AMD EPYC).", "Together these used 19 vCPU-minutes.", "Of these, the runs added for a hybrid functional (methods run: HSE06) used 8.3 vCPU-minutes.", "Of these, the runs added for a study of the band edges with spin–orbit coupling (methods run: r²SCAN, r²SCAN+SOC) used 11 vCPU-minutes.", "A calculation may also rest on runs that weren't added for it."]}}